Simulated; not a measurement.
{"formula": "BaScF6", "space_group": "R-3m", "property": "magnetic ground state among collinear orders", "method": {"name": "r²SCAN", "program": "dft", "known_error": "On oxides and halides that come out as metals without a U in our tests, it told rightly whether a magnet has a net moment or is an antiferromagnet in 25 of 44, and gave moments to 32 of 38 that have no magnetic order. Its competing phases and elements may have used any of our builds. Put on one zero, their energies agreed within 0.13 meV per atom in nine of ten, but about one magnetic run in fifty ended in another state."}, "notes": ["The moments are spins alone, and a site's is that within a sphere whose radius is about 0.4 of its atom's shortest bond.", "r²SCAN can give a metal moments that are too large, or that the real one lacks, and can choose the wrong order."], "caution": "Some of these results are doubtful; see the notes after them.", "values": {"magnetic_order": "ferromagnetic", "kind_of_order_is_decided_in_this_method": false, "net_moment_μB_per_formula_unit": 1.0, "magnetisation_T": 0.097, "site_moments_μB": {"F": 0.17}, "spin_polarisation_at_fermi_level_percent": -100, "whole_band_gap_of_the_insulating_spin_eV": 7.95, "list_of_orders": [{"order": "parallel spins", "energy_meV_per_magnetic_atom": 0}, {"order": "spins opposed in none of the F–F pairs at 2.70 Å and all at 2.77 Å", "energy_meV_per_magnetic_atom": 1.5}, {"order": "spins opposed in 2/3 of the F–F pairs at 2.70 Å and 1/3 at 2.77 Å (0.2 μB on only 1/3 of the F)", "energy_meV_per_magnetic_atom": 7.8}, {"order": "spins opposed in 2/3 of the F–F pairs at 2.70 Å and all at 2.77 Å (0.2 μB on only 1/3 of the F)", "energy_meV_per_magnetic_atom": 10.7}]}, "structure": {"cell": {"a": 7.426, "c": 7.579}, "sites": [["Ba", "3a", 0, 0, 0], ["Sc", "3b", 0, 0, 0.5], ["F", "18h", 0.1213, 0.8787, 0.6674]], "relaxed_in": "r²SCAN", "starting_structure": "a calculated one from the Alexandria database"}, "ground_state": {"method": "r²SCAN", "program": "dft", "energy_above_hull_meV_per_atom": 129}, "notes_on_the_results": {"notes": ["By their coarse meshes of k-points, the list's energies can be several meV off.", "The polarisation is averaged over about 0.1 eV, and is negative since it favours the minority spin.", "The magnetic order is undecided, since the lowest states are too close to rank with confidence. One of them has opposed spins and no net moment, and the values are for another.", "This is the lowest state found from 12 collinear starts. The list's distances and energies, per F, are from rougher runs with fewer k-points, on the structure relaxed from parallel spins. With the full k-points, and relaxed only where that promised a gain, the best other state lies 1.0 meV per F higher. The list leaves out the state without moments, which lies at +19.2.", "It is a half-metal, with its gap in the majority spin. The crystal's carriers and moments are those of holes in its anions' p bands. A functional without exact exchange spreads such holes too far, and so can a hybrid on the same symmetric structure. A real crystal would probably trap them, on single anions or in bonds between two, and not be a magnetic metal."]}}